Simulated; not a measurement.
{"formula": "Sc6PdCu5", "space_group": "Cmmm", "property": "plasma frequency and Fermi velocity", "method": {"name": "r²SCAN", "program": "The DFT code and BoltzTraP2 26.3.1", "known_error": "In our tests on 28 metals, its plasma frequencies missed the measured ones by 13% in the median and were mostly too high, most of all in the magnets Fe and FeSn, at 1.7 and 2.6 times the measured."}, "notes": ["BoltzTraP2 interpolated the bands from 3141 irreducible k-points. The sums over the Fermi surface are at 300 K, without spin–orbit coupling. The plasma frequency is Drude's, unscreened. All electrons are taken to have one mean free path λ, which isn't calculated. Correlations that make electrons heavier are left out."], "values": {"plasma_frequency_eV": 4.39, "rms_fermi_velocity_1e5_m_per_s": 4.53, "resistivity_times_mean_free_path_1e-16_ohm_m2": 12.3, "lowest_plasma_frequency_eV": 4.08, "highest_plasma_frequency_eV": 4.81, "resistivity_times_mean_free_path_along_best_axis_1e-16_ohm_m2": 10.7, "resistivity_times_mean_free_path_along_worst_axis_1e-16_ohm_m2": 14.0}, "structure": {"cell": {"a": 4.58, "b": 13.76, "c": 6.517}, "sites": [["Sc", "4k", 0, 0, 0.2523], ["Sc", "8n", 0, 0.332, 0.2517], ["Pd", "2b", 0.5, 0, 0], ["Cu", "2c", 0.5, 0, 0.5], ["Cu", "4i", 0, 0.1672, 0], ["Cu", "4j", 0, 0.1642, 0.5]], "relaxed_in": "r²SCAN", "starting_structure": "a calculated one from the Alexandria database"}, "ground_state": {"method": "r²SCAN", "program": "dft", "energy_above_hull_meV_per_atom": 0, "magnetic_order": "none"}, "notes_on_the_results": {"notes": ["The plasma frequency is 4.81 eV along c, 4.27 along a and 4.08 along b, with a root mean square of 4.39. On their own k-mesh, these sums have 0.62 states per eV and atom at the Fermi level.", "The resistivity times λ is 10.7 × 10⁻¹⁶ Ω m² along c, 12.8 along a and 14.0 along b, with a harmonic mean of 12.3."]}, "run_times": {"this_property": ["r²SCAN single point with band energies, 13 runs (12 atoms, 216 k-points): from 8 s (bands at 72 k-points) to 34 s (bands at 785 k-points) on 16 vCPUs (AMD EPYC), summing to 4.6 min.", "BoltzTraP2, band interpolation and Boltzmann transport, 5 runs (12 atoms, 10 bands): from 6 s (72 irreducible k-points) to 79 s (3,141 irreducible k-points) on 4 vCPUs (AMD EPYC), summing to 1.9 min.", "Together these used 81 vCPU-minutes."]}}